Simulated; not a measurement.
{"material": "amorphous Be₀.₉Mg₀.₁O₁ on GaN", "family": "amorphous insulators on GaN and silicon carbide", "design": {"channel": "GaN", "host": "Be", "guest": "Mg", "share": 0.1, "nitrogen": 0}, "what": "one periodic stack of amorphous Be₀.₉Mg₀.₁O₁ and GaN(0001), with two interfaces", "formula": "Be71Ga120Mg8H18N120O88", "method": "Quenched from the melt with the learned potential PET-MAD, and partly relaxed in r²SCAN with the channel's inner planes held. The barriers use this stack's line-up, HSE06 edges for the channel, and dielectric-dependent PBE0 edges for the vibrating glass. The channel is two mirrored halves, whose backs are capped with hydrogen and face each other across a gap.", "check_against_measurements": {"summary": "Barriers for holes were compared with 18 photoemission values from three groups, mostly of simple oxides on GaN. A change of insulator within one group's values was 0.63 eV off, against 1.03 eV for predicting no change, but among the metal oxides alone it was hardly better than predicting no change. Barriers for electrons failed the same check (1.6 eV off, no better than no change), and oxynitrides, the interface's own dipole and the other properties are unchecked.", "properties": {"barrier for holes": {"bar": "missed, with an error in a change of 0.63 eV, where 0.5 was allowed and predicting no change gives 1.03", "least_change_taken_as_resolved": "0.65 eV"}}, "failed": {"barrier for electrons": "an error in a change of 1.63 eV, against a bar of 0.50 and 1.60 for predicting no change"}}, "known_limit": "Against 12 measured cases on GaN and SiC, ten of this method's conduction edges were within about 0.8 eV, as often high as low. MgO's was about 3 eV too low, and that of an oxide of Al and Ti 1.5 eV too high. So a change in the barrier for electrons between insulators was no better than predicting none.", "caveats": ["By our own rule, a cell is partly crystallised if its cations' strongest Bragg peak is over half a perfect crystal's. Glassy ones have 0.15 to 0.4 of it, and some lie between.", "The hybrid's gaps of these glasses can miss those of real films by about 2 eV either way. Silica's is 9.9 eV against a measured 8.9 (Afanas'ev and Stesmans, 2000), and MgO's barriers on GaN are 2.3 eV for holes and 0.1 for electrons, against a measured 1.2 and 2.8 (Supardan and colleagues, 2019)."], "quench_ps": 14.7, "partly_crystallised": false, "strongest_bragg_peak_of_the_cations": 0.174, "barriers_ev": {"electrons": 2.891, "holes": 1.878}, "r2scan_gap_at_one_k_point_ev": 2.213, "largest_force_left_ev_angstrom": 0.028, "structure_from_learned_potential": {"lattice_angstrom": [[9.567, 5.524, 0.0], [-9.567, 5.524, 0.0], [0.0, 0.0, 45.242]], "sites_fractional": [["Ga", 0.9957, 0.503, 0.6214], ["Ga", 0.1639, 0.8368, 0.619], ["Ga", 0.0005, 0.0054, 0.6183], ["Ga", 0.1682, 0.3337, 0.619], ["Ga", 0.3295, 0.661, 0.6182], ["Ga", 0.3288, 0.1642, 0.6201], ["Ga", 0.506, 0.4945, 0.6228], ["Ga", 0.6532, 0.8273, 0.6199], ["Ga", 0.4959, 0.0034, 0.6192], ["Ga", 0.6709, 0.3284, 0.619], ["Ga", 0.8349, 0.6758, 0.6195], ["Ga", 0.8312, 0.1642, 0.6181], ["N", 0.1632, 0.6664, 0.6065], ["N", 0.3302, 0.0005, 0.6051], ["N", 0.1657, 0.169, 0.6042], ["N", 0.3398, 0.4978, 0.6063], ["N", 0.4917, 0.8336, 0.6054], ["N", 0.5016, 0.3287, 0.6068], ["N", 0.6625, 0.6646, 0.6065], ["N", 0.826, 0.9927, 0.6059], ["N", 0.6667, 0.1642, 0.604], ["N", 0.8313, 0.5043, 0.6065], ["N", 0.9988, 0.8381, 0.6045], ["N", 0.9995, 0.3363, 0.6069], ["Ga", 0.1658, 0.6667, 0.5629], ["Ga", 0.3331, 0.0004, 0.5624], ["Ga", 0.1668, 0.1669, 0.562], ["Ga", 0.3351, 0.4994, 0.5629], ["Ga", 0.4993, 0.8339, 0.5625], ["Ga", 0.5, 0.3329, 0.5633], ["Ga", 0.6656, 0.6659, 0.5631], ["Ga", 0.8322, 0.9984, 0.5626], ["Ga", 0.6664, 0.1663, 0.5618], ["Ga", 0.8332, 0.5007, 0.563], ["Ga", 0.9998, 0.834, 0.5621], ["Ga", 0.0002, 0.3342, 0.563], ["N", 0.0, 0.5, 0.5486], ["N", 0.1667, 0.8333, 0.5486], ["N", 0.0, 0.0, 0.5486], ["N", 0.1667, 0.3333, 0.5486], ["N", 0.3333, 0.6667, 0.5486], ["N", 0.3333, 0.1667, 0.5486], ["N", 0.5, 0.5, 0.5486], ["N", 0.6667, 0.8333, 0.5486], ["N", 0.5, 0.0, 0.5486], ["N", 0.6667, 0.3333, 0.5486], ["N", 0.8333, 0.6667, 0.5486], ["N", 0.8333, 0.1667, 0.5486], ["Ga", 0.0, 0.5, 0.5053], ["Ga", 0.1667, 0.8333, 0.5053], ["Ga", 0.0, 0.0, 0.5053], ["Ga", 0.1667, 0.3333, 0.5053], ["Ga", 0.3333, 0.6667, 0.5053], ["Ga", 0.3333, 0.1667, 0.5053], ["Ga", 0.5, 0.5, 0.5053], ["Ga", 0.6667, 0.8333, 0.5053], ["Ga", 0.5, 0.0, 0.5053], ["Ga", 0.6667, 0.3333, 0.5053], ["Ga", 0.8333, 0.6667, 0.5053], ["Ga", 0.8333, 0.1667, 0.5053], ["N", 0.1667, 0.6667, 0.4912], ["N", 0.3333, 1.0, 0.4912], ["N", 0.1667, 0.1667, 0.4912], ["N", 0.3333, 0.5, 0.4912], ["N", 0.5, 0.8333, 0.4912], ["N", 0.5, 0.3333, 0.4912], ["N", 0.6667, 0.6667, 0.4912], ["N", 0.8333, 1.0, 0.4912], ["N", 0.6667, 0.1667, 0.4912], ["N", 0.8333, 0.5, 0.4912], ["N", 0.0, 0.8333, 0.4912], ["N", 1.0, 0.3333, 0.4912], ["Ga", 0.1667, 0.6667, 0.4479], ["Ga", 0.3333, 1.0, 0.4479], ["Ga", 0.1667, 0.1667, 0.4479], ["Ga", 0.3333, 0.5, 0.4479], ["Ga", 0.5, 0.8333, 0.4479], ["Ga", 0.5, 0.3333, 0.4479], ["Ga", 0.6667, 0.6667, 0.4479], ["Ga", 0.8333, 1.0, 0.4479], ["Ga", 0.6667, 0.1667, 0.4479], ["Ga", 0.8333, 0.5, 0.4479], ["Ga", 0.0, 0.8333, 0.4479], ["Ga", 1.0, 0.3333, 0.4479], ["N", 0.0, 0.5, 0.4338], ["N", 0.1667, 0.8333, 0.4338], ["N", 0.0, 0.0, 0.4338], ["N", 0.1667, 0.3333, 0.4338], ["N", 0.3333, 0.6667, 0.4338], ["N", 0.3333, 0.1667, 0.4338], ["N", 0.5, 0.5, 0.4338], ["N", 0.6667, 0.8333, 0.4338], ["N", 0.5, 0.0, 0.4338], ["N", 0.6667, 0.3333, 0.4338], ["N", 0.8333, 0.6667, 0.4338], ["N", 0.8333, 0.1667, 0.4338], ["Ga", 0.0, 0.5, 0.3905], ["Ga", 0.1667, 0.8333, 0.3905], ["Ga", 0.0, 0.0, 0.3905], ["Ga", 0.1667, 0.3333, 0.3905], ["Ga", 0.3333, 0.6667, 0.3905], ["Ga", 0.3333, 0.1667, 0.3905], ["Ga", 0.5, 0.5, 0.3905], ["Ga", 0.6667, 0.8333, 0.3905], ["Ga", 0.5, 0.0, 0.3905], ["Ga", 0.6667, 0.3333, 0.3905], ["Ga", 0.8333, 0.6667, 0.3905], ["Ga", 0.8333, 0.1667, 0.3905], ["N", 0.1667, 0.6667, 0.3764], ["N", 0.3333, 1.0, 0.3764], ["N", 0.1667, 0.1667, 0.3764], ["N", 0.3333, 0.5, 0.3764], ["N", 0.5, 0.8333, 0.3764], ["N", 0.5, 0.3333, 0.3764], ["N", 0.6667, 0.6667, 0.3764], ["N", 0.8333, 1.0, 0.3764], ["N", 0.6667, 0.1667, 0.3764], ["N", 0.8333, 0.5, 0.3764], ["N", 0.0, 0.8333, 0.3764], ["N", 1.0, 0.3333, 0.3764], ["H", 0.3333, 1.0, 0.3538], ["H", 0.1667, 0.1667, 0.3538], ["H", 0.3333, 0.5, 0.3538], ["H", 0.5, 0.8333, 0.3538], ["H", 0.6667, 0.6667, 0.3538], ["H", 0.6667, 0.1667, 0.3538], ["H", 0.8333, 0.5, 0.3538], ["H", 0.0, 0.8333, 0.3538], ["H", 1.0, 0.3333, 0.3538], ["Ga", 0.9995, 0.5006, 0.999], ["Ga", 0.1752, 0.8342, 0.9987], ["Ga", 0.0062, 0.007, 0.9984], ["Ga", 0.1729, 0.3387, 0.9997], ["Ga", 0.3371, 0.6669, 0.0024], ["Ga", 0.3422, 0.1725, 0.9996], ["Ga", 0.5037, 0.5062, 0.9994], ["Ga", 0.6806, 0.8386, 0.9989], ["Ga", 0.5027, 0.0014, 0.0022], ["Ga", 0.6676, 0.336, 0.0013], ["Ga", 0.8364, 0.6702, 0.0002], ["Ga", 0.8348, 0.1677, 0.0001], ["N", 0.1661, 0.6655, 0.0144], ["N", 0.3355, 0.0022, 0.0143], ["N", 0.1735, 0.1706, 0.0136], ["N", 0.3378, 0.5019, 0.0158], ["N", 0.5086, 0.8353, 0.0134], ["N", 0.504, 0.3402, 0.0144], ["N", 0.6707, 0.6696, 0.0144], ["N", 0.8403, 0.0053, 0.0148], ["N", 0.6688, 0.1702, 0.0148], ["N", 0.8362, 0.5027, 0.0144], ["N", 0.0071, 0.8374, 0.0118], ["N", 0.0024, 0.3357, 0.0128], ["Ga", 0.1659, 0.6663, 0.0574], ["Ga", 0.3329, 0.0003, 0.0574], ["Ga", 0.1675, 0.1671, 0.0567], ["Ga", 0.3339, 0.4995, 0.0579], ["Ga", 0.5019, 0.8334, 0.0572], ["Ga", 0.5002, 0.3345, 0.0574], ["Ga", 0.6667, 0.6668, 0.0572], ["Ga", 0.8344, 0.0005, 0.0573], ["Ga", 0.6674, 0.1675, 0.0577], ["Ga", 0.834, 0.5005, 0.0574], ["Ga", 0.0013, 0.8345, 0.0563], ["Ga", 0.0006, 0.3338, 0.0568], ["N", 0.0, 0.5, 0.0716], ["N", 0.1667, 0.8333, 0.0716], ["N", 0.0, 0.0, 0.0716], ["N", 0.1667, 0.3333, 0.0716], ["N", 0.3333, 0.6667, 0.0716], ["N", 0.3333, 0.1667, 0.0716], ["N", 0.5, 0.5, 0.0716], ["N", 0.6667, 0.8333, 0.0716], ["N", 0.5, 0.0, 0.0716], ["N", 0.6667, 0.3333, 0.0716], ["N", 0.8333, 0.6667, 0.0716], ["N", 0.8333, 0.1667, 0.0716], ["Ga", 0.0, 0.5, 0.1148], ["Ga", 0.1667, 0.8333, 0.1148], ["Ga", 0.0, 0.0, 0.1148], ["Ga", 0.1667, 0.3333, 0.1148], ["Ga", 0.3333, 0.6667, 0.1148], ["Ga", 0.3333, 0.1667, 0.1148], ["Ga", 0.5, 0.5, 0.1148], ["Ga", 0.6667, 0.8333, 0.1148], ["Ga", 0.5, 0.0, 0.1148], ["Ga", 0.6667, 0.3333, 0.1148], ["Ga", 0.8333, 0.6667, 0.1148], ["Ga", 0.8333, 0.1667, 0.1148], ["N", 0.1667, 0.6667, 0.129], ["N", 0.3333, 1.0, 0.129], ["N", 0.1667, 0.1667, 0.129], ["N", 0.3333, 0.5, 0.129], ["N", 0.5, 0.8333, 0.129], ["N", 0.5, 0.3333, 0.129], ["N", 0.6667, 0.6667, 0.129], ["N", 0.8333, 1.0, 0.129], ["N", 0.6667, 0.1667, 0.129], ["N", 0.8333, 0.5, 0.129], ["N", 0.0, 0.8333, 0.129], ["N", 1.0, 0.3333, 0.129], ["Ga", 0.1667, 0.6667, 0.1722], ["Ga", 0.3333, 1.0, 0.1722], ["Ga", 0.1667, 0.1667, 0.1722], ["Ga", 0.3333, 0.5, 0.1722], ["Ga", 0.5, 0.8333, 0.1722], ["Ga", 0.5, 0.3333, 0.1722], ["Ga", 0.6667, 0.6667, 0.1722], ["Ga", 0.8333, 1.0, 0.1722], ["Ga", 0.6667, 0.1667, 0.1722], ["Ga", 0.8333, 0.5, 0.1722], ["Ga", 0.0, 0.8333, 0.1722], ["Ga", 1.0, 0.3333, 0.1722], ["N", 0.0, 0.5, 0.1864], ["N", 0.1667, 0.8333, 0.1864], ["N", 0.0, 0.0, 0.1864], ["N", 0.1667, 0.3333, 0.1864], ["N", 0.3333, 0.6667, 0.1864], ["N", 0.3333, 0.1667, 0.1864], ["N", 0.5, 0.5, 0.1864], ["N", 0.6667, 0.8333, 0.1864], ["N", 0.5, 0.0, 0.1864], ["N", 0.6667, 0.3333, 0.1864], ["N", 0.8333, 0.6667, 0.1864], ["N", 0.8333, 0.1667, 0.1864], ["Ga", 0.0, 0.5, 0.2296], ["Ga", 0.1667, 0.8333, 0.2296], ["Ga", 0.0, 0.0, 0.2296], ["Ga", 0.1667, 0.3333, 0.2296], ["Ga", 0.3333, 0.6667, 0.2296], ["Ga", 0.3333, 0.1667, 0.2296], ["Ga", 0.5, 0.5, 0.2296], ["Ga", 0.6667, 0.8333, 0.2296], ["Ga", 0.5, 0.0, 0.2296], ["Ga", 0.6667, 0.3333, 0.2296], ["Ga", 0.8333, 0.6667, 0.2296], ["Ga", 0.8333, 0.1667, 0.2296], ["N", 0.1667, 0.6667, 0.2438], ["N", 0.3333, 1.0, 0.2438], ["N", 0.1667, 0.1667, 0.2438], ["N", 0.3333, 0.5, 0.2438], ["N", 0.5, 0.8333, 0.2438], ["N", 0.5, 0.3333, 0.2438], ["N", 0.6667, 0.6667, 0.2438], ["N", 0.8333, 1.0, 0.2438], ["N", 0.6667, 0.1667, 0.2438], ["N", 0.8333, 0.5, 0.2438], ["N", 0.0, 0.8333, 0.2438], ["N", 1.0, 0.3333, 0.2438], ["H", 0.3333, 1.0, 0.2663], ["H", 0.1667, 0.1667, 0.2663], ["H", 0.3333, 0.5, 0.2663], ["H", 0.5, 0.8333, 0.2663], ["H", 0.6667, 0.6667, 0.2663], ["H", 0.6667, 0.1667, 0.2663], ["H", 0.8333, 0.5, 0.2663], ["H", 0.0, 0.8333, 0.2663], ["H", 1.0, 0.3333, 0.2663], ["Be", 0.0944, 0.5954, 0.6854], ["O", 0.7214, 0.2702, 0.8694], ["Be", 0.5918, 0.2672, 0.765], ["O", 0.0478, 0.9671, 0.7855], ["Be", 0.3247, 0.1535, 0.6921], ["O", 0.1351, 0.8594, 0.6576], ["O", 0.4952, 0.2507, 0.6972], ["Be", 0.8715, 0.0478, 0.6706], ["Be", 0.5225, 0.5204, 0.6959], ["O", 0.4184, 0.5639, 0.8224], ["O", 0.1792, 0.336, 0.6604], ["O", 0.7965, 0.1356, 0.9604], ["Be", 0.0425, 0.727, 0.8212], ["Be", 0.6144, 0.0291, 0.7663], ["Mg", 0.2333, 0.3247, 0.7373], ["O", 0.9647, 0.0434, 0.7374], ["O", 0.9737, 0.4814, 0.7824], ["Be", 0.7939, 0.1929, 0.8526], ["Be", 0.941, 0.8882, 0.8555], ["Be", 0.9348, 0.9453, 0.7637], ["Be", 0.7094, 0.7248, 0.8831], ["O", 0.2942, 0.0678, 0.8825], ["Mg", 0.9958, 0.3058, 0.7905], ["Be", 0.3746, 0.2065, 0.8979], ["Be", 0.4861, 0.7156, 0.8053], ["Be", 0.381, 0.7642, 0.7691], ["O", 0.1784, 0.879, 0.7517], ["O", 0.6522, 0.6643, 0.7014], ["Be", 0.0161, 0.6535, 0.8685], ["Mg", 0.8125, 0.7351, 0.8015], ["O", 0.4357, 0.4316, 0.7221], ["Be", 0.5797, 0.6157, 0.8297], ["Be", 0.2852, 0.398, 0.8961], ["O", 0.9715, 0.709, 0.7896], ["Be", 0.7903, 0.4227, 0.8631], ["O", 0.4855, 0.531, 0.9595], ["Be", 0.1417, 0.5168, 0.7695], ["O", 0.5036, 0.0068, 0.9611], ["Be", 0.357, 0.2344, 0.7824], ["Be", 0.339, 0.8819, 0.817], ["O", 0.9405, 0.1907, 0.8651], ["Be", 0.4816, 0.0898, 0.6911], ["O", 0.8561, 0.0517, 0.9146], ["O", 0.8239, 0.8764, 0.8743], ["O", 0.0602, 0.0319, 0.8442], ["O", 0.3116, 0.6374, 0.9624], ["Be", 0.6668, 0.9461, 0.8253], ["O", 0.1657, 0.6083, 0.9166], ["Be", 0.0312, 0.3197, 0.8856], ["O", 0.335, 0.7132, 0.8727], ["Be", 0.3328, 0.9852, 0.7422], ["O", 0.7923, 0.9415, 0.6944], ["Be", 0.3675, 0.9247, 0.9439], ["Be", 0.0652, 0.7707, 0.7279], ["Be", 0.8205, 0.0149, 0.8817], ["O", 0.1619, 0.7326, 0.7033], ["Be", 0.654, 0.8233, 0.7625], ["Be", 0.8663, 0.9964, 0.9453], ["O", 0.9289, 0.7559, 0.8408], ["O", 0.6898, 0.1983, 0.759], ["Be", 0.3085, 0.4498, 0.8012], ["O", 0.2465, 0.6531, 0.7525], ["Be", 0.2427, 0.7461, 0.8945], ["Mg", 0.2361, 0.0188, 0.8428], ["Be", 0.2135, 0.4779, 0.6732], ["O", 0.0074, 0.048, 0.6592], ["O", 0.7492, 0.8489, 0.9605], ["Be", 0.2721, 0.6959, 0.7197], ["O", 0.8493, 0.7295, 0.6594], ["O", 0.3106, 0.6277, 0.659], ["Be", 0.022, 0.1552, 0.8428], ["Be", 0.6103, 0.3685, 0.6772], ["O", 0.8047, 0.131, 0.6583], ["O", 0.137, 0.7902, 0.8816], ["O", 0.8116, 0.639, 0.9592], ["Be", 0.4934, 0.3185, 0.7288], ["O", 0.8638, 0.3386, 0.7102], ["O", 0.1842, 0.4731, 0.7996], ["O", 0.0168, 0.0434, 0.9584], ["O", 0.6007, 0.2675, 0.8018], ["O", 0.45, 0.9371, 0.753], ["O", 0.0441, 0.8805, 0.7049], ["O", 0.2014, 0.361, 0.9597], ["O", 0.2248, 0.8214, 0.9593], ["Be", 0.8124, 0.9793, 0.7267], ["Be", 0.023, 0.4731, 0.9289], ["O", 0.9304, 0.6219, 0.7366], ["Be", 0.328, 0.5082, 0.9511], ["Be", 0.648, 0.0873, 0.9474], ["Be", 0.5361, 0.9301, 0.7232], ["O", 0.979, 0.5154, 0.6622], ["Be", 0.6618, 0.431, 0.8105], ["O", 0.6928, 0.0163, 0.8571], ["Be", 0.8379, 0.414, 0.6807], ["Be", 0.0766, 0.07, 0.8094], ["O", 0.1853, 0.43, 0.8771], ["O", 0.7871, 0.4813, 0.831], ["O", 0.6998, 0.3062, 0.6598], ["Be", 0.6797, 0.7977, 0.6855], ["Be", 0.7815, 0.5109, 0.728], ["O", 0.2892, 0.1651, 0.6589], ["Be", 0.7131, 0.2015, 0.7999], ["O", 0.3352, 0.1646, 0.8124], ["O", 0.6616, 0.6143, 0.8579], ["Be", 0.7452, 0.7208, 0.9448], ["O", 0.2824, 0.2691, 0.9046], ["O", 0.6641, 0.6758, 0.9151], ["O", 0.4334, 0.0146, 0.8362], ["O", 0.659, 0.0375, 0.7995], ["O", 0.6315, 0.5475, 0.801], ["Be", 0.5193, 0.5816, 0.9269], ["O", 0.5865, 0.7872, 0.659], ["O", 0.422, 0.1922, 0.7548], ["O", 0.8478, 0.2853, 0.8199], ["O", 0.1942, 0.1694, 0.7065], ["Mg", 0.5279, 0.5309, 0.7628], ["Be", 0.639, 0.2284, 0.8989], ["O", 0.3724, 0.5388, 0.9137], ["Mg", 0.1967, 0.1959, 0.9431], ["O", 0.8663, 0.5591, 0.8807], ["O", 0.4311, 0.7888, 0.7059], ["Mg", 0.4951, 0.942, 0.8731], ["O", 0.5259, 0.2631, 0.9098], ["Be", 0.6699, 0.133, 0.67], ["Be", 0.7324, 0.2167, 0.7256], ["Be", 0.7386, 0.6189, 0.6807], ["O", 0.7538, 0.4941, 0.6937], ["O", 0.5032, 0.7069, 0.769], ["O", 0.5553, 0.4773, 0.6631], ["O", 0.3375, 0.3639, 0.7771], ["Be", 0.2463, 0.9294, 0.895], ["Be", 0.2761, 0.5799, 0.8944], ["Be", 0.1964, 0.8801, 0.6899], ["Be", 0.1103, 0.8645, 0.7828], ["O", 0.9605, 0.5032, 0.9576], ["O", 0.672, 0.1306, 0.9156], ["Be", 0.812, 0.4989, 0.9544], ["Be", 0.0674, 0.0259, 0.7166], ["O", 0.6684, 0.3566, 0.9598], ["O", 0.6749, 0.9523, 0.7431], ["O", 0.1906, 0.8635, 0.814], ["Be", 0.464, 0.1489, 0.8184], ["Be", 0.0184, 0.3915, 0.7209], ["Be", 0.1645, 0.186, 0.6705], ["Mg", 0.2449, 0.5988, 0.8353], ["O", 0.369, 0.1917, 0.959], ["Be", 0.4443, 0.7479, 0.6746], ["O", 0.358, 0.8986, 0.91], ["Be", 0.5189, 0.2743, 0.9441], ["Be", 0.9581, 0.5977, 0.7687], ["O", 0.6396, 0.7945, 0.8196], ["O", 0.3284, 0.0091, 0.7045], ["O", 0.1449, 0.4994, 0.7006], ["O", 0.645, 0.4134, 0.7466], ["Be", 0.997, 0.8454, 0.6715], ["Be", 0.9231, 0.465, 0.8174], ["Be", 0.8019, 0.6114, 0.854], ["O", 0.9604, 0.3329, 0.9136], ["O", 0.7879, 0.8196, 0.7659], ["Be", 0.2185, 0.6834, 0.9477], ["O", 0.078, 0.3614, 0.7486], ["O", 0.5109, 0.0409, 0.6587], ["O", 0.3757, 0.7733, 0.8056], ["Be", 0.8387, 0.1792, 0.9239], ["O", 0.0441, 0.1855, 0.81], ["O", 0.0508, 0.5971, 0.8378], ["O", 0.62, 0.0954, 0.7054]]}, "structure_after_r2scan": {"lattice_angstrom": [[9.567, 5.524, 0.0], [-9.567, 5.524, 0.0], [0.0, 0.0, 45.242]], "sites_fractional": [["Ga", 0.9953, 0.5018, 0.6219], ["Ga", 0.1637, 0.8351, 0.6191], ["Ga", 0.0002, 0.0049, 0.619], ["Ga", 0.1683, 0.3322, 0.6195], ["Ga", 0.3287, 0.6596, 0.6185], ["Ga", 0.328, 0.1628, 0.6204], ["Ga", 0.5058, 0.4927, 0.6231], ["Ga", 0.6521, 0.8256, 0.6202], ["Ga", 0.4957, 0.0022, 0.6194], ["Ga", 0.6703, 0.327, 0.6194], ["Ga", 0.8342, 0.6738, 0.6195], ["Ga", 0.8305, 0.1627, 0.6184], ["N", 0.1625, 0.6647, 0.6065], ["N", 0.3298, 0.9994, 0.6054], ["N", 0.1655, 0.1679, 0.6044], ["N", 0.3397, 0.4967, 0.6065], ["N", 0.491, 0.8321, 0.6056], ["N", 0.5011, 0.3273, 0.6071], ["N", 0.6621, 0.6633, 0.6066], ["N", 0.8254, 0.9914, 0.606], ["N", 0.6663, 0.1632, 0.6041], ["N", 0.831, 0.5027, 0.6067], ["N", 0.9986, 0.8374, 0.6049], ["N", 0.9994, 0.3352, 0.6072], ["Ga", 0.1658, 0.6664, 0.563], ["Ga", 0.3331, 0.0003, 0.5626], ["Ga", 0.1668, 0.1669, 0.5622], ["Ga", 0.3351, 0.4992, 0.5631], ["Ga", 0.4991, 0.8338, 0.5626], ["Ga", 0.4999, 0.3327, 0.5635], ["Ga", 0.6656, 0.6658, 0.5633], ["Ga", 0.8321, 0.9982, 0.5628], ["Ga", 0.6664, 0.1662, 0.5619], ["Ga", 0.8332, 0.5006, 0.5631], ["Ga", 0.9998, 0.8342, 0.5623], ["Ga", 0.0002, 0.3341, 0.5633], ["N", 0.0, 0.5, 0.5486], ["N", 0.1667, 0.8333, 0.5486], ["N", 0.0, 0.0, 0.5486], ["N", 0.1667, 0.3333, 0.5486], ["N", 0.3333, 0.6667, 0.5486], ["N", 0.3333, 0.1667, 0.5486], ["N", 0.5, 0.5, 0.5486], ["N", 0.6667, 0.8333, 0.5486], ["N", 0.5, 0.0, 0.5486], ["N", 0.6667, 0.3333, 0.5486], ["N", 0.8333, 0.6667, 0.5486], ["N", 0.8333, 0.1667, 0.5486], ["Ga", 0.0, 0.5, 0.5053], ["Ga", 0.1667, 0.8333, 0.5053], ["Ga", 0.0, 0.0, 0.5053], ["Ga", 0.1667, 0.3333, 0.5053], ["Ga", 0.3333, 0.6667, 0.5053], ["Ga", 0.3333, 0.1667, 0.5053], ["Ga", 0.5, 0.5, 0.5053], ["Ga", 0.6667, 0.8333, 0.5053], ["Ga", 0.5, 0.0, 0.5053], ["Ga", 0.6667, 0.3333, 0.5053], ["Ga", 0.8333, 0.6667, 0.5053], ["Ga", 0.8333, 0.1667, 0.5053], ["N", 0.1667, 0.6667, 0.4912], ["N", 0.3333, 1.0, 0.4912], ["N", 0.1667, 0.1667, 0.4912], ["N", 0.3333, 0.5, 0.4912], ["N", 0.5, 0.8333, 0.4912], ["N", 0.5, 0.3333, 0.4912], ["N", 0.6667, 0.6667, 0.4912], ["N", 0.8333, 1.0, 0.4912], ["N", 0.6667, 0.1667, 0.4912], ["N", 0.8333, 0.5, 0.4912], ["N", 0.0, 0.8333, 0.4912], ["N", 1.0, 0.3333, 0.4912], ["Ga", 0.1667, 0.6667, 0.4479], ["Ga", 0.3333, 1.0, 0.4479], ["Ga", 0.1667, 0.1667, 0.4479], ["Ga", 0.3333, 0.5, 0.4479], ["Ga", 0.5, 0.8333, 0.4479], ["Ga", 0.5, 0.3333, 0.4479], ["Ga", 0.6667, 0.6667, 0.4479], ["Ga", 0.8333, 1.0, 0.4479], ["Ga", 0.6667, 0.1667, 0.4479], ["Ga", 0.8333, 0.5, 0.4479], ["Ga", 0.0, 0.8333, 0.4479], ["Ga", 1.0, 0.3333, 0.4479], ["N", 0.0, 0.5, 0.4338], ["N", 0.1667, 0.8333, 0.4338], ["N", 0.0, 0.0, 0.4338], ["N", 0.1667, 0.3333, 0.4338], ["N", 0.3333, 0.6667, 0.4338], ["N", 0.3333, 0.1667, 0.4338], ["N", 0.5, 0.5, 0.4338], ["N", 0.6667, 0.8333, 0.4338], ["N", 0.5, 0.0, 0.4338], ["N", 0.6667, 0.3333, 0.4338], ["N", 0.8333, 0.6667, 0.4338], ["N", 0.8333, 0.1667, 0.4338], ["Ga", 0.0, 0.5, 0.3905], ["Ga", 0.1667, 0.8333, 0.3905], ["Ga", 0.0, 0.0, 0.3905], ["Ga", 0.1667, 0.3333, 0.3905], ["Ga", 0.3333, 0.6667, 0.3905], ["Ga", 0.3333, 0.1667, 0.3905], ["Ga", 0.5, 0.5, 0.3905], ["Ga", 0.6667, 0.8333, 0.3905], ["Ga", 0.5, 0.0, 0.3905], ["Ga", 0.6667, 0.3333, 0.3905], ["Ga", 0.8333, 0.6667, 0.3905], ["Ga", 0.8333, 0.1667, 0.3905], ["N", 0.1667, 0.6667, 0.3764], ["N", 0.3333, 1.0, 0.3764], ["N", 0.1667, 0.1667, 0.3764], ["N", 0.3333, 0.5, 0.3764], ["N", 0.5, 0.8333, 0.3764], ["N", 0.5, 0.3333, 0.3764], ["N", 0.6667, 0.6667, 0.3764], ["N", 0.8333, 1.0, 0.3764], ["N", 0.6667, 0.1667, 0.3764], ["N", 0.8333, 0.5, 0.3764], ["N", 0.0, 0.8333, 0.3764], ["N", 1.0, 0.3333, 0.3764], ["H", 0.3333, 1.0, 0.3538], ["H", 0.1667, 0.1667, 0.3538], ["H", 0.3333, 0.5, 0.3538], ["H", 0.5, 0.8333, 0.3538], ["H", 0.6667, 0.6667, 0.3538], ["H", 0.6667, 0.1667, 0.3538], ["H", 0.8333, 0.5, 0.3538], ["H", 0.0, 0.8333, 0.3538], ["H", 1.0, 0.3333, 0.3538], ["Ga", 0.9975, 0.4994, 0.999], ["Ga", 0.1735, 0.8333, 0.999], ["Ga", 0.004, 0.0063, 0.9987], ["Ga", 0.1712, 0.3374, 0.9999], ["Ga", 0.3352, 0.6657, 0.0025], ["Ga", 0.3406, 0.1716, 0.9996], ["Ga", 0.5017, 0.5052, 0.9998], ["Ga", 0.6782, 0.837, 0.9994], ["Ga", 0.5009, 1.0, 0.0024], ["Ga", 0.6656, 0.3355, 0.0013], ["Ga", 0.8349, 0.6697, 0.0003], ["Ga", 0.8333, 0.1652, 0.0006], ["N", 0.1644, 0.6644, 0.0144], ["N", 0.3343, 0.0015, 0.0144], ["N", 0.1725, 0.17, 0.0138], ["N", 0.336, 0.501, 0.0159], ["N", 0.5066, 0.834, 0.0137], ["N", 0.5023, 0.339, 0.0146], ["N", 0.6693, 0.6683, 0.0147], ["N", 0.8384, 0.0033, 0.0154], ["N", 0.6678, 0.1697, 0.0146], ["N", 0.8347, 0.5019, 0.0144], ["N", 0.0058, 0.8369, 0.012], ["N", 0.0006, 0.3346, 0.0129], ["Ga", 0.1656, 0.6661, 0.0574], ["Ga", 0.3327, 0.0004, 0.0574], ["Ga", 0.1675, 0.1671, 0.0568], ["Ga", 0.3338, 0.4995, 0.0579], ["Ga", 0.5017, 0.8332, 0.0572], ["Ga", 0.4999, 0.3344, 0.0574], ["Ga", 0.6665, 0.6667, 0.0573], ["Ga", 0.8341, 0.0002, 0.0576], ["Ga", 0.6673, 0.1675, 0.0576], ["Ga", 0.8338, 0.5005, 0.0574], ["Ga", 0.0011, 0.8344, 0.0563], ["Ga", 0.0004, 0.3338, 0.0567], ["N", 0.0, 0.5, 0.0716], ["N", 0.1667, 0.8333, 0.0716], ["N", 0.0, 0.0, 0.0716], ["N", 0.1667, 0.3333, 0.0716], ["N", 0.3333, 0.6667, 0.0716], ["N", 0.3333, 0.1667, 0.0716], ["N", 0.5, 0.5, 0.0716], ["N", 0.6667, 0.8333, 0.0716], ["N", 0.5, 0.0, 0.0716], ["N", 0.6667, 0.3333, 0.0716], ["N", 0.8333, 0.6667, 0.0716], ["N", 0.8333, 0.1667, 0.0716], ["Ga", 0.0, 0.5, 0.1148], ["Ga", 0.1667, 0.8333, 0.1148], ["Ga", 0.0, 0.0, 0.1148], ["Ga", 0.1667, 0.3333, 0.1148], ["Ga", 0.3333, 0.6667, 0.1148], ["Ga", 0.3333, 0.1667, 0.1148], ["Ga", 0.5, 0.5, 0.1148], ["Ga", 0.6667, 0.8333, 0.1148], ["Ga", 0.5, 0.0, 0.1148], ["Ga", 0.6667, 0.3333, 0.1148], ["Ga", 0.8333, 0.6667, 0.1148], ["Ga", 0.8333, 0.1667, 0.1148], ["N", 0.1667, 0.6667, 0.129], ["N", 0.3333, 1.0, 0.129], ["N", 0.1667, 0.1667, 0.129], ["N", 0.3333, 0.5, 0.129], ["N", 0.5, 0.8333, 0.129], ["N", 0.5, 0.3333, 0.129], ["N", 0.6667, 0.6667, 0.129], ["N", 0.8333, 1.0, 0.129], ["N", 0.6667, 0.1667, 0.129], ["N", 0.8333, 0.5, 0.129], ["N", 0.0, 0.8333, 0.129], ["N", 1.0, 0.3333, 0.129], ["Ga", 0.1667, 0.6667, 0.1722], ["Ga", 0.3333, 1.0, 0.1722], ["Ga", 0.1667, 0.1667, 0.1722], ["Ga", 0.3333, 0.5, 0.1722], ["Ga", 0.5, 0.8333, 0.1722], ["Ga", 0.5, 0.3333, 0.1722], ["Ga", 0.6667, 0.6667, 0.1722], ["Ga", 0.8333, 1.0, 0.1722], ["Ga", 0.6667, 0.1667, 0.1722], ["Ga", 0.8333, 0.5, 0.1722], ["Ga", 0.0, 0.8333, 0.1722], ["Ga", 1.0, 0.3333, 0.1722], ["N", 0.0, 0.5, 0.1864], ["N", 0.1667, 0.8333, 0.1864], ["N", 0.0, 0.0, 0.1864], ["N", 0.1667, 0.3333, 0.1864], ["N", 0.3333, 0.6667, 0.1864], ["N", 0.3333, 0.1667, 0.1864], ["N", 0.5, 0.5, 0.1864], ["N", 0.6667, 0.8333, 0.1864], ["N", 0.5, 0.0, 0.1864], ["N", 0.6667, 0.3333, 0.1864], ["N", 0.8333, 0.6667, 0.1864], ["N", 0.8333, 0.1667, 0.1864], ["Ga", 0.0, 0.5, 0.2296], ["Ga", 0.1667, 0.8333, 0.2296], ["Ga", 0.0, 0.0, 0.2296], ["Ga", 0.1667, 0.3333, 0.2296], ["Ga", 0.3333, 0.6667, 0.2296], ["Ga", 0.3333, 0.1667, 0.2296], ["Ga", 0.5, 0.5, 0.2296], ["Ga", 0.6667, 0.8333, 0.2296], ["Ga", 0.5, 0.0, 0.2296], ["Ga", 0.6667, 0.3333, 0.2296], ["Ga", 0.8333, 0.6667, 0.2296], ["Ga", 0.8333, 0.1667, 0.2296], ["N", 0.1667, 0.6667, 0.2438], ["N", 0.3333, 1.0, 0.2438], ["N", 0.1667, 0.1667, 0.2438], ["N", 0.3333, 0.5, 0.2438], ["N", 0.5, 0.8333, 0.2438], ["N", 0.5, 0.3333, 0.2438], ["N", 0.6667, 0.6667, 0.2438], ["N", 0.8333, 1.0, 0.2438], ["N", 0.6667, 0.1667, 0.2438], ["N", 0.8333, 0.5, 0.2438], ["N", 0.0, 0.8333, 0.2438], ["N", 1.0, 0.3333, 0.2438], ["H", 0.3333, 1.0, 0.2663], ["H", 0.1667, 0.1667, 0.2663], ["H", 0.3333, 0.5, 0.2663], ["H", 0.5, 0.8333, 0.2663], ["H", 0.6667, 0.6667, 0.2663], ["H", 0.6667, 0.1667, 0.2663], ["H", 0.8333, 0.5, 0.2663], ["H", 0.0, 0.8333, 0.2663], ["H", 1.0, 0.3333, 0.2663], ["Be", 0.0953, 0.5907, 0.6861], ["O", 0.7176, 0.2603, 0.8697], ["Be", 0.5937, 0.2576, 0.7655], ["O", 0.0241, 0.9396, 0.7877], ["Be", 0.3235, 0.1474, 0.6925], ["O", 0.1349, 0.8495, 0.6582], ["O", 0.4948, 0.2445, 0.6977], ["Be", 0.8709, 0.0468, 0.6707], ["Be", 0.5217, 0.5151, 0.6965], ["O", 0.419, 0.5541, 0.8234], ["O", 0.1846, 0.3358, 0.6608], ["O", 0.7946, 0.1226, 0.961], ["Be", 0.0428, 0.7159, 0.8221], ["Be", 0.6145, 0.0204, 0.7672], ["Mg", 0.236, 0.3192, 0.7381], ["O", 0.9602, 0.0262, 0.7382], ["O", 0.974, 0.4699, 0.783], ["Be", 0.7932, 0.1844, 0.8531], ["Be", 0.9405, 0.8773, 0.8568], ["Be", 0.923, 0.9203, 0.7631], ["Be", 0.7075, 0.7148, 0.8837], ["O", 0.291, 0.0645, 0.8827], ["Mg", 0.9934, 0.2947, 0.7905], ["Be", 0.3708, 0.2039, 0.8978], ["Be", 0.4855, 0.7057, 0.8063], ["Be", 0.3788, 0.7546, 0.7704], ["O", 0.1762, 0.877, 0.7527], ["O", 0.6504, 0.6603, 0.7016], ["Be", 0.0136, 0.648, 0.8692], ["Mg", 0.8149, 0.7271, 0.8017], ["O", 0.4386, 0.4249, 0.7228], ["Be", 0.5806, 0.6052, 0.8302], ["Be", 0.2832, 0.395, 0.8961], ["O", 0.9714, 0.6943, 0.7907], ["Be", 0.7895, 0.4132, 0.8638], ["O", 0.4815, 0.5294, 0.96], ["Be", 0.1414, 0.5071, 0.7704], ["O", 0.5013, 0.0032, 0.9615], ["Be", 0.3593, 0.2268, 0.783], ["Be", 0.3373, 0.8725, 0.8178], ["O", 0.9411, 0.1867, 0.8654], ["Be", 0.4809, 0.0839, 0.6916], ["O", 0.8478, 0.0455, 0.9146], ["O", 0.823, 0.866, 0.8754], ["O", 0.056, 0.0221, 0.845], ["O", 0.3066, 0.6342, 0.9627], ["Be", 0.6671, 0.9363, 0.8259], ["O", 0.1628, 0.6054, 0.9169], ["Be", 0.0296, 0.3157, 0.8856], ["O", 0.333, 0.7093, 0.8733], ["Be", 0.3334, 0.9828, 0.7436], ["O", 0.7917, 0.9386, 0.6943], ["Be", 0.3648, 0.9235, 0.9441], ["Be", 0.0661, 0.7644, 0.7289], ["Be", 0.8134, 0.001, 0.8823], ["O", 0.1635, 0.7274, 0.7044], ["Be", 0.6484, 0.8083, 0.7621], ["Be", 0.857, 0.0007, 0.9468], ["O", 0.9288, 0.7451, 0.8421], ["O", 0.6916, 0.1891, 0.7594], ["Be", 0.3105, 0.4407, 0.8018], ["O", 0.2439, 0.646, 0.7536], ["Be", 0.2402, 0.7432, 0.8948], ["Mg", 0.2349, 0.0138, 0.8428], ["Be", 0.2151, 0.4756, 0.6737], ["O", 0.0081, 0.0549, 0.6592], ["O", 0.7436, 0.8468, 0.961], ["Be", 0.2732, 0.6924, 0.721], ["O", 0.848, 0.722, 0.6598], ["O", 0.3088, 0.6262, 0.6594], ["Be", 0.0193, 0.147, 0.8433], ["Be", 0.6095, 0.3631, 0.6777], ["O", 0.8024, 0.1279, 0.6585], ["O", 0.134, 0.7862, 0.8822], ["O", 0.8105, 0.6396, 0.9595], ["Be", 0.4951, 0.3112, 0.7294], ["O", 0.8635, 0.3332, 0.7106], ["O", 0.1844, 0.4613, 0.8002], ["O", 0.0107, 0.0441, 0.9591], ["O", 0.6022, 0.2583, 0.8024], ["O", 0.4492, 0.9301, 0.754], ["O", 0.0427, 0.8714, 0.7051], ["O", 0.199, 0.3584, 0.96], ["O", 0.2219, 0.8203, 0.9594], ["Be", 0.8106, 0.971, 0.7268], ["Be", 0.019, 0.4703, 0.9287], ["O", 0.9323, 0.6139, 0.7374], ["Be", 0.3244, 0.5055, 0.9515], ["Be", 0.6465, 0.082, 0.9482], ["Be", 0.5342, 0.9225, 0.7242], ["O", 0.9788, 0.5132, 0.6628], ["Be", 0.6627, 0.4214, 0.8112], ["O", 0.6921, 0.0059, 0.858], ["Be", 0.8374, 0.4098, 0.6811], ["Be", 0.0562, 0.0486, 0.8102], ["O", 0.1835, 0.4279, 0.8771], ["O", 0.7872, 0.4719, 0.8318], ["O", 0.6992, 0.3033, 0.6601], ["Be", 0.6786, 0.7939, 0.6857], ["Be", 0.7828, 0.5029, 0.7286], ["O", 0.2878, 0.1594, 0.6593], ["Be", 0.7129, 0.1923, 0.801], ["O", 0.3387, 0.1574, 0.8129], ["O", 0.6604, 0.6031, 0.8589], ["Be", 0.7431, 0.7212, 0.9451], ["O", 0.2771, 0.265, 0.9048], ["O", 0.6603, 0.6711, 0.9157], ["O", 0.4324, 0.005, 0.8369], ["O", 0.6586, 0.0285, 0.8004], ["O", 0.6327, 0.5381, 0.8019], ["Be", 0.5159, 0.578, 0.9276], ["O", 0.5855, 0.7848, 0.6592], ["O", 0.4226, 0.1821, 0.7552], ["O", 0.8475, 0.2766, 0.8206], ["O", 0.1921, 0.1623, 0.7072], ["Mg", 0.5335, 0.525, 0.7634], ["Be", 0.6352, 0.2255, 0.8992], ["O", 0.3691, 0.535, 0.9142], ["Mg", 0.1909, 0.1917, 0.9431], ["O", 0.8649, 0.5487, 0.8818], ["O", 0.4308, 0.782, 0.7068], ["Mg", 0.4911, 0.9307, 0.873], ["O", 0.5227, 0.2619, 0.9097], ["Be", 0.6681, 0.1271, 0.6705], ["Be", 0.7329, 0.2103, 0.726], ["Be", 0.7357, 0.6123, 0.6811], ["O", 0.7523, 0.4891, 0.6945], ["O", 0.4986, 0.6964, 0.7699], ["O", 0.5557, 0.4726, 0.6635], ["O", 0.3407, 0.3561, 0.7777], ["Be", 0.2439, 0.9266, 0.8952], ["Be", 0.2729, 0.5765, 0.8949], ["Be", 0.198, 0.874, 0.6905], ["Be", 0.1059, 0.8524, 0.7839], ["O", 0.9567, 0.5004, 0.9575], ["O", 0.672, 0.1344, 0.9172], ["Be", 0.809, 0.4988, 0.9544], ["Be", 0.0656, 0.0166, 0.7169], ["O", 0.665, 0.357, 0.96], ["O", 0.6735, 0.9415, 0.7438], ["O", 0.1889, 0.8553, 0.8147], ["Be", 0.4657, 0.1402, 0.8192], ["Be", 0.0185, 0.3844, 0.7212], ["Be", 0.1641, 0.1833, 0.6709], ["Mg", 0.2426, 0.5863, 0.8363], ["O", 0.3658, 0.19, 0.959], ["Be", 0.4431, 0.7451, 0.675], ["O", 0.3558, 0.8957, 0.9103], ["Be", 0.516, 0.2735, 0.944], ["Be", 0.9594, 0.5861, 0.7692], ["O", 0.6405, 0.7855, 0.82], ["O", 0.3278, 0.0036, 0.7051], ["O", 0.1443, 0.4934, 0.701], ["O", 0.6467, 0.4043, 0.7473], ["Be", 0.9957, 0.8265, 0.6724], ["Be", 0.9233, 0.4554, 0.818], ["Be", 0.8001, 0.6006, 0.8546], ["O", 0.9589, 0.3291, 0.9137], ["O", 0.7764, 0.7931, 0.7644], ["Be", 0.2144, 0.6816, 0.948], ["O", 0.0787, 0.3529, 0.7487], ["O", 0.5096, 0.036, 0.6591], ["O", 0.374, 0.7632, 0.8068], ["Be", 0.8347, 0.1762, 0.923], ["O", 0.0343, 0.1701, 0.8101], ["O", 0.0505, 0.5874, 0.8389], ["O", 0.6195, 0.0892, 0.706]]}, "definitions": "The barrier for holes is the channel's valence edge less the insulator's, and that for electrons is the insulator's conduction edge less the channel's. By our own rule, the glass's valence edge passes over one filled level for every 20 anions, which in oxides usually puts it 0.2 to 0.7 eV under the highest, and with nitrogen can put it further. Its conduction edge passes over up to as many empty levels that are spread over fewer than ten atoms.", "run_times": ["r²SCAN and HSE06 on the channel's crystal (4 atoms): 11 s on 16 vCPUs (Intel Xeon).", "melt, quench and vibrations of the glass with PET-MAD, 6 runs (150 atoms): 2,165 to 2,335 s each on 4 vCPUs (Intel Xeon).", "r²SCAN relaxation of the glass in the DFT code, 6 runs (150 atoms): 106 to 310 s each on 16 vCPUs (AMD EPYC, Intel Xeon).", "levels of the glass in the DFT code, once with HSE06 and twice with dielectric-dependent PBE0, 6 runs (150 atoms): 158 to 509 s each on 16 vCPUs (AMD EPYC, Intel Xeon).", "melt and quench of the insulator on the channel with PET-MAD, 10 runs (335 atoms): 821 to 2,396 s each on 16 vCPUs (AMD EPYC, Intel Xeon).", "r²SCAN relaxation of the stack in the DFT code, 10 runs (425 atoms): 303 to 823 s each on 16 vCPUs (AMD EPYC, Intel Xeon)."]}